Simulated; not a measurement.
{"formula": "La2Cu3Zn2", "space_group": "Cmcm", "property": "optical response and colour of a metal", "method": {"name": "r²SCAN", "program": "dft", "known_error": "In our tests on 21 metals, its reflectance near 633 nm missed the measured one by 4 percentage points in the median, but by 19 to 28 in copper, TiN and AuAl₂, and in an earlier test by 38 in VN."}, "notes": ["The spectrum is that of independent particles, without local fields or spin–orbit coupling. The free electrons' damping isn't calculated, but taken as 0.1 eV. The transitions between bands are smeared by 0.1 eV, and their lifetimes, which would smooth peaks and dips, are left out.", "A reflectance is a flat surface's at normal incidence, and the colour is that of its mirror reflection in daylight. They and ε are means over polarisations. The film is free-standing and has that mean ε, and the sunlight is AM1.5G. The sphere is far smaller than the wavelength, and a value for a range is a mean over photon energy.", "r²SCAN puts the filled d bands of Cu too high, so any transitions from them begin too low, in a true metal by some tenths of an eV. r²SCAN misplaces the f levels of La, so the transitions from or to them are unreliable.", "The lowest plasmon is taken as the first energy at which ε₁ rises through zero with an ε₂ under 2, or under 5 if that zero is sharp. The strongest peak of energy loss can lie far higher. Over 8 eV ε₁ often grazes zero, so the plasmon can be many eV wide, and another zero could have counted. Its energy hasn't been tested against measurement."], "values": {"unscreened_plasma_energy_of_free_electrons_eV": 3.41, "least_unscreened_plasma_energy_over_polarisations_eV": 3.03, "polarisation_of_plasmon_and_onset": "along a", "lowest_plasmon_eV": 12.27, "interband_onset_eV": null, "reflectance_percent": {"450 nm": 54, "550 nm": 60, "633 nm": 63, "650 nm": 64}, "permittivity_at_633_nm": {"ε1": -8.9, "ε2": 16}, "interband_ε2": {"0.5 eV": 92, "0.75 eV": 68, "1 eV": 46, "1.25 eV": 38, "1.5 eV": 25, "2 eV": 16, "3 eV": 10, "5 eV": 6.5}, "plasmonic_quality_−ε1/ε2_at_633_nm": 0.55, "colour_CIELAB": {"L*": 82, "a*": 0, "b*": 6, "C*": 6}, "sunlight_absorbed_by_an_opaque_piece_percent": 34, "daylight_through_a_10_nm_film_percent": 29, "width_of_hyperbolic_range_eV": 0.0, "absorption_of_a_small_sphere_in_water_um2_per_um3": {"400 to 700 nm": 21, "700 to 1350 nm": 4.3}, "mean_interband_ε2_from_800_to_2500_nm": 51}, "structure": {"cell": {"a": 4.213, "b": 18.248, "c": 7.214}, "sites": [["La", "4c", 0, 0.0652, 0.25], ["La", "4c", 0, 0.8482, 0.25], ["Cu", "4c", 0, 0.2292, 0.25], ["Cu", "8f", 0, 0.4419, 0.0755], ["Zn", "8f", 0, 0.3071, 0.5637]], "relaxed_in": "r²SCAN", "starting_structure": "a calculated one from the Alexandria database"}, "ground_state": {"method": "r²SCAN", "program": "dft", "energy_above_hull_meV_per_atom": 33, "magnetic_order": "none"}, "notes_on_the_results": {"notes": ["The free electrons' plasma energy is 3.41 eV (4.0 along a, 3.0 along b and 3.1 along c). The plasmon is given for light polarised along a, where the crystal conducts best. That polarisation's ε₁ first rises through zero at 4.54 eV, but with an ε₂ of 6.9 that is too damped to count as a plasmon. The lowest zero that is sharp, or has little loss, is the plasmon at 12.27 eV.", "For light polarised along a, the ε₂ of the transitions between bands is already over 1 at 0.3 eV, the lowest energy that is looked at, so no onset is given. A clear window, in which it stays under 1 just above the plasmon, is looked for only where the plasmon lies under 5 eV.", "At 633 nm, depending on the polarisation, it reflects 65% along a, 67% along b and 57% along c, a contrast of 10 points.", "The absorption of a small sphere of it in water has no strong, clear peak between 0.5 and 5 eV, but rises to 79 μm² per μm³ by 5 eV. The sphere's plasmon needs ε₁ near −3.5 and a small ε₂.", "From 4.55 eV to 4.62 eV, ε₁ is negative for one polarisation and positive for another. But to count as hyperbolic it has to be larger in size than ε₂ in both, and no such range is 0.05 eV wide. Within that stretch it comes nearest at 4.60 eV, where ε is 0.16 + 7.6i along a, −2.3 + 4.2i along b and −0.84 + 5.6i along c."]}, "run_times": {"this_property": ["r²SCAN single point with independent-particle optics (14 atoms, 240 k-points, 120-point k-mesh for the optics, 234 bands, k·p interpolation between the k-points): 3.6 min on 4 vCPUs (AMD EPYC)."]}}